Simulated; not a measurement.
{"material": "amorphous Ca₀.₆Er₀.₄O₁.₀₃N₀.₁₁ on 4H-SiC", "family": "amorphous insulators on GaN and silicon carbide", "design": {"channel": "4H-SiC", "host": "Ca", "guest": "Er", "share": 0.4, "nitrogen": 0.1}, "what": "one cell of amorphous Ca₀.₆Er₀.₄O₁.₀₃N₀.₁₁", "formula": "Ca30Er20N6O51", "method": "Quenched from the melt with the learned potential PET-MAD, which also gave the vibrations, and relaxed with its cell in r²SCAN (our DFT code). The gap with vibrations is from one snapshot, so its difference from the gap at rest is noisy. A gap is at Γ. It passes over one filled level for every 20 anions, and up to as many empty ones that are spread over fewer than ten atoms. The optical permittivity is from r²SCAN in VASP.", "check_against_measurements": {"summary": "Barriers for holes were compared with 18 photoemission values from three groups, mostly of simple oxides on GaN. A change of insulator within one group's values was 0.63 eV off, against 1.03 eV for predicting no change, but among the metal oxides alone it was hardly better than predicting no change. Barriers for electrons failed the same check (1.6 eV off, no better than no change), and oxynitrides, the interface's own dipole and the other properties are unchecked.", "properties": {"barrier for holes": {"bar": "missed, with an error in a change of 0.63 eV, where 0.5 was allowed and predicting no change gives 1.03", "least_change_taken_as_resolved": "0.65 eV"}}, "failed": {"barrier for electrons": "an error in a change of 1.63 eV, against a bar of 0.50 and 1.60 for predicting no change"}}, "known_limit": "Against 12 measured cases on GaN and SiC, ten of this method's conduction edges were within about 0.8 eV, as often high as low. MgO's was about 3 eV too low, and that of an oxide of Al and Ti 1.5 eV too high. So a change in the barrier for electrons between insulators was no better than predicting none. Where our DFT code holds a lanthanide's 4f shell in the core, it uses pslibrary's PAW files with an added f projector. That projector was set by agreement with VASP, so a repeat in VASP isn't wholly independent.", "caveats": ["The learned potential treated Er as Y. DFT has Er with its 4f shell in the core, so the edges leave out any 4f levels.", "By our own rule, a cell is partly crystallised if its cations' strongest Bragg peak is over half a perfect crystal's. Glassy ones have 0.15 to 0.4 of it, and some lie between.", "The hybrid's gaps of these glasses can miss those of real films by about 2 eV either way. Silica's is 9.9 eV against a measured 8.9 (Afanas'ev and Stesmans, 2000), and MgO's barriers on GaN are 2.3 eV for holes and 0.1 for electrons, against a measured 1.2 and 2.8 (Supardan and colleagues, 2019)."], "quench_ps": 13.8, "partly_crystallised": false, "density_g_cm3": 5.326, "optical_permittivity_zz": 3.684, "gap_ev": {"r2scan": 2.488, "hse06": 3.223, "dielectric_dependent_pbe0": 4.098, "dielectric_dependent_pbe0_with_vibrations": 3.901}, "cations": {"Ca": {"anions_around": 5.133, "median_bond_angstrom": 2.356}, "Er": {"anions_around": 5.25, "median_bond_angstrom": 2.227}}, "largest_force_left_ev_angstrom": 0.042, "structure_from_learned_potential": {"lattice_angstrom": [[12.096, 0.0, 0.0], [0.0, 12.096, 0.0], [0.0, 0.0, 12.096]], "sites_fractional": [["O", 0.8094, 0.6221, 0.6293], ["Er", 0.4258, 0.0719, 0.7566], ["Er", 0.4438, 0.4027, 0.5952], ["O", 0.7046, 0.9561, 0.0069], ["Ca", 0.1615, 0.6923, 0.4871], ["Ca", 0.5475, 0.1588, 0.1472], ["Ca", 0.0915, 0.075, 0.6447], ["Ca", 0.9976, 0.152, 0.1794], ["Ca", 0.3347, 0.1748, 0.5228], ["Ca", 0.5514, 0.8908, 0.9348], ["O", 0.4795, 0.576, 0.3143], ["O", 0.8628, 0.0, 0.8163], ["O", 0.1539, 0.2044, 0.2798], ["Er", 0.8525, 0.6308, 0.105], ["O", 0.9641, 0.4298, 0.8117], ["O", 0.4179, 0.5736, 0.9114], ["O", 0.738, 0.2148, 0.7476], ["Ca", 0.7993, 0.0246, 0.6435], ["O", 0.8937, 0.1764, 0.0066], ["Er", 0.5054, 0.3961, 0.3075], ["O", 0.2812, 0.4495, 0.6982], ["O", 0.5865, 0.0236, 0.8117], ["O", 0.0224, 0.6931, 0.1391], ["Ca", 0.6586, 0.7534, 0.6479], ["Er", 0.7944, 0.9309, 0.1582], ["O", 0.9438, 0.0915, 0.526], ["O", 0.183, 0.3416, 0.957], ["O", 0.9756, 0.7244, 0.4477], ["O", 0.049, 0.177, 0.7923], ["N", 0.315, 0.7468, 0.609], ["O", 0.2244, 0.8234, 0.0771], ["O", 0.0816, 0.5626, 0.5957], ["Ca", 0.6028, 0.6852, 0.2212], ["Er", 0.2113, 0.8457, 0.7289], ["Ca", 0.5862, 0.3078, 0.8244], ["Er", 0.9522, 0.7493, 0.6282], ["Er", 0.283, 0.9024, 0.4806], ["N", 0.5313, 0.5689, 0.6128], ["O", 0.6759, 0.5694, 0.0953], ["Ca", 0.0727, 0.8706, 0.19], ["O", 0.3047, 0.7451, 0.3798], ["Ca", 0.6512, 0.2301, 0.5808], ["Er", 0.2752, 0.4858, 0.9961], ["O", 0.3179, 0.1375, 0.8837], ["O", 0.8225, 0.3757, 0.5592], ["O", 0.2849, 0.0186, 0.6379], ["O", 0.8858, 0.6747, 0.9334], ["Ca", 0.7135, 0.383, 0.0471], ["Ca", 0.3819, 0.6138, 0.7277], ["O", 0.62, 0.2293, 0.986], ["Er", 0.6948, 0.5026, 0.5344], ["Ca", 0.106, 0.5485, 0.7764], ["Ca", 0.2456, 0.3623, 0.2859], ["O", 0.7798, 0.5499, 0.3806], ["O", 0.6725, 0.4639, 0.8774], ["Ca", 0.9069, 0.2861, 0.7068], ["Er", 0.0568, 0.7588, 0.9608], ["O", 0.102, 0.8774, 0.5844], ["Ca", 0.2155, 0.2655, 0.789], ["O", 0.0797, 0.4331, 0.3924], ["O", 0.1294, 0.9242, 0.8753], ["Ca", 0.9996, 0.9305, 0.4353], ["Er", 0.4544, 0.6782, 0.472], ["O", 0.4885, 0.7359, 0.0731], ["N", 0.2489, 0.513, 0.1672], ["O", 0.3848, 0.0587, 0.1075], ["Ca", 0.8242, 0.5478, 0.8067], ["Ca", 0.2838, 0.2171, 0.0627], ["O", 0.6746, 0.0687, 0.505], ["O", 0.8946, 0.2428, 0.3104], ["Ca", 0.2744, 0.0637, 0.2613], ["O", 0.6514, 0.3357, 0.2223], ["N", 0.9003, 0.4486, 0.1297], ["Er", 0.5904, 0.611, 0.9454], ["Ca", 0.0365, 0.235, 0.4229], ["Ca", 0.8041, 0.1024, 0.3736], ["Er", 0.8111, 0.3931, 0.281], ["Ca", 0.337, 0.6687, 0.2214], ["Ca", 0.7891, 0.743, 0.4048], ["Ca", 0.0665, 0.5307, 0.2142], ["O", 0.9442, 0.8971, 0.0337], ["O", 0.1588, 0.2445, 0.5782], ["O", 0.1356, 0.0808, 0.0683], ["Er", 0.267, 0.9859, 0.9867], ["Ca", 0.8083, 0.8427, 0.8951], ["O", 0.1953, 0.6299, 0.9231], ["O", 0.3366, 0.3739, 0.453], ["Ca", 0.9907, 0.3423, 0.9732], ["O", 0.1628, 0.9403, 0.3503], ["N", 0.5953, 0.79, 0.4417], ["O", 0.3659, 0.8727, 0.8644], ["O", 0.8143, 0.8522, 0.5899], ["Ca", 0.9385, 0.5227, 0.49], ["Er", 0.7319, 0.1079, 0.9035], ["O", 0.5808, 0.3685, 0.473], ["O", 0.6468, 0.7495, 0.8424], ["O", 0.9248, 0.9915, 0.271], ["Er", 0.0037, 0.0519, 0.9227], ["O", 0.4016, 0.2812, 0.2107], ["O", 0.0595, 0.7325, 0.7726], ["Er", 0.1824, 0.4182, 0.5458], ["Er", 0.5704, 0.9685, 0.402], ["Er", 0.3397, 0.7348, 0.9739], ["O", 0.6653, 0.0273, 0.2584], ["O", 0.3946, 0.0303, 0.4115], ["O", 0.7732, 0.7641, 0.2157], ["N", 0.4654, 0.2339, 0.6679]]}, "structure_after_r2scan": {"lattice_angstrom": [[11.74, 0.104, 0.335], [0.104, 12.019, 0.091], [0.335, 0.091, 12.047]], "sites_fractional": [["O", 0.811, 0.6189, 0.6195], ["Er", 0.4412, 0.0773, 0.7255], ["Er", 0.4417, 0.3978, 0.5797], ["O", 0.6848, 0.9854, 0.0215], ["Ca", 0.1678, 0.6995, 0.4913], ["Ca", 0.5715, 0.1424, 0.1543], ["Ca", 0.0694, 0.0641, 0.6779], ["Ca", 0.0163, 0.1492, 0.2138], ["Ca", 0.2933, 0.1692, 0.4899], ["Ca", 0.532, 0.9143, 0.9477], ["O", 0.4874, 0.5591, 0.3287], ["O", 0.8606, 0.0294, 0.8211], ["O", 0.1563, 0.1815, 0.3368], ["Er", 0.8537, 0.6261, 0.0966], ["O", 0.9735, 0.4365, 0.8168], ["O", 0.4234, 0.5615, 0.9167], ["O", 0.7301, 0.2368, 0.7516], ["Ca", 0.7725, 0.02, 0.6618], ["O", 0.8593, 0.1996, 0.9986], ["Er", 0.5042, 0.3798, 0.3055], ["O", 0.2802, 0.4513, 0.6861], ["O", 0.5983, 0.0203, 0.7972], ["O", 0.0175, 0.6959, 0.1316], ["Ca", 0.6537, 0.7427, 0.6642], ["Er", 0.7913, 0.932, 0.1533], ["O", 0.927, 0.0858, 0.5397], ["O", 0.2166, 0.3298, 0.9565], ["O", 0.9721, 0.7426, 0.4506], ["O", 0.0499, 0.192, 0.818], ["N", 0.3246, 0.7423, 0.6081], ["O", 0.2036, 0.8332, 0.0502], ["O", 0.0798, 0.569, 0.5927], ["Ca", 0.6034, 0.6781, 0.2279], ["Er", 0.2235, 0.8528, 0.7224], ["Ca", 0.5784, 0.343, 0.8143], ["Er", 0.9554, 0.7512, 0.6337], ["Er", 0.2848, 0.9002, 0.4682], ["N", 0.5356, 0.5543, 0.6159], ["O", 0.6778, 0.5591, 0.1063], ["Ca", 0.0702, 0.873, 0.1833], ["O", 0.3227, 0.7428, 0.3805], ["Ca", 0.6628, 0.236, 0.5795], ["Er", 0.2727, 0.4856, 0.997], ["O", 0.3317, 0.1264, 0.8591], ["O", 0.8376, 0.3727, 0.5535], ["O", 0.2877, 0.0177, 0.6262], ["O", 0.8814, 0.6844, 0.9287], ["Ca", 0.7242, 0.3699, 0.0372], ["Ca", 0.3845, 0.6069, 0.7345], ["O", 0.5803, 0.2424, 0.9779], ["Er", 0.7, 0.4995, 0.5276], ["Ca", 0.1151, 0.5542, 0.7717], ["Ca", 0.2382, 0.3426, 0.2774], ["O", 0.7877, 0.5497, 0.3696], ["O", 0.6815, 0.4748, 0.8837], ["Ca", 0.9124, 0.2923, 0.7208], ["Er", 0.0513, 0.7679, 0.9522], ["O", 0.1074, 0.8779, 0.5795], ["Ca", 0.2253, 0.2661, 0.781], ["O", 0.08, 0.4335, 0.3913], ["O", 0.1173, 0.9525, 0.8508], ["Ca", 0.0096, 0.94, 0.434], ["Er", 0.4624, 0.6739, 0.48], ["O", 0.4747, 0.7217, 0.0879], ["N", 0.2536, 0.5042, 0.1703], ["O", 0.3987, 0.0384, 0.0728], ["Ca", 0.8303, 0.556, 0.8046], ["Ca", 0.3821, 0.2184, 0.0134], ["O", 0.6582, 0.0625, 0.517], ["O", 0.8865, 0.2425, 0.3195], ["Ca", 0.289, 0.0616, 0.2396], ["O", 0.6549, 0.3195, 0.2144], ["N", 0.914, 0.4461, 0.1267], ["Er", 0.5882, 0.6127, 0.9626], ["Ca", 0.0006, 0.2504, 0.4575], ["Ca", 0.7963, 0.0965, 0.3793], ["Er", 0.8078, 0.3924, 0.2725], ["Ca", 0.3509, 0.6459, 0.2315], ["Ca", 0.7959, 0.7384, 0.3852], ["Ca", 0.0662, 0.5364, 0.2166], ["O", 0.933, 0.9036, 0.0263], ["O", 0.1346, 0.2568, 0.5939], ["O", 0.1219, 0.0703, 0.0782], ["Er", 0.2529, 0.9946, 0.9663], ["Ca", 0.7951, 0.8551, 0.879], ["O", 0.1949, 0.6305, 0.9222], ["O", 0.3338, 0.3607, 0.442], ["Ca", 0.0068, 0.3355, 0.9707], ["O", 0.1725, 0.9293, 0.3346], ["N", 0.6073, 0.7849, 0.4526], ["O", 0.3573, 0.8629, 0.8606], ["O", 0.8108, 0.8428, 0.6842], ["Ca", 0.9408, 0.5321, 0.4862], ["Er", 0.7161, 0.1257, 0.8997], ["O", 0.5933, 0.3654, 0.4595], ["O", 0.6292, 0.7538, 0.8606], ["O", 0.9189, 0.9866, 0.2721], ["Er", 0.9858, 0.0648, 0.9387], ["O", 0.4061, 0.25, 0.215], ["O", 0.0692, 0.7396, 0.7681], ["Er", 0.1792, 0.4196, 0.5405], ["Er", 0.5685, 0.9616, 0.4121], ["Er", 0.3335, 0.7328, 0.9783], ["O", 0.6652, 0.0206, 0.2701], ["O", 0.3958, 0.0245, 0.3962], ["O", 0.7693, 0.7641, 0.2016], ["N", 0.473, 0.2469, 0.6695]]}, "run_times": ["r²SCAN and HSE06 on the channel's crystal in our DFT code (8 atoms): 8 s on 16 vCPUs (Intel Xeon).", "melt, quench and vibrations of the glass with PET-MAD, 6 runs (107 atoms): 1,813 to 2,863 s each on 4 vCPUs (AMD EPYC).", "r²SCAN relaxation of the glass in our DFT code, 6 runs (107 atoms): 202 to 1,010 s each on 16 vCPUs (Intel Xeon).", "levels of the glass in our DFT code, once with HSE06 and twice with dielectric-dependent PBE0, 6 runs (107 atoms): 439 to 686 s each on 16 vCPUs (AMD EPYC, Intel Xeon).", "melt and quench of the insulator on the channel with PET-MAD, 10 runs (276 atoms): 507 to 1,521 s each on 16 vCPUs (AMD EPYC, Intel Xeon).", "r²SCAN relaxation of the stack in our DFT code, 10 runs (372 atoms): 309 to 930 s each on 16 vCPUs (AMD EPYC, Intel Xeon)."]}